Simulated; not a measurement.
{"material": "amorphous Al₇₄P₁₆Si₁₀ oxide", "family": "silicate glasses and oxynitrides", "design": {"base": "Al", "second": "Si", "second_percent": 10, "third": "P", "third_percent": 16, "fourth": null, "fourth_percent": 0, "nitrogen": 0}, "nominal_atomic_percent": {"Al": 27.31, "O": 63.1, "P": 5.9, "Si": 3.69}, "method": "One cell of this glass, which learned potentials quenched from the melt and DFT then relaxed. One cell's values scatter about the glass's. Springs kept the hot anions from pairing. So fast a quench leaves more disorder than a real glass has, and the composition may really crystallise or unmix. VASP then calculated the cells in r²SCAN+rVV10 at one k-point, without spin. A cell counts as relaxed if no force is over 0.15 eV/Å. A learned potential proposes how the ions follow a strain or a field, and directions in which it slides are pinned. That can leave one cell's modulus a fifth too high. The moduli are Voigt's averages, an upper bound. Neighbours are counted within 1.32 times the cation's usual distance to its three nearest anions, and their means are over the cations. The mean bond length averages each kind of bond's median. The formation energy is from the elements' crystals and molecules, whose runs had their own cutoff and k-meshes, with no correction. The electrons' responses are plain r²SCAN's. The spectrum is of independent electrons on a finer mesh, with the empty bands raised by HSE06's shift. Tauc's line is fitted where α is 30,000 to 200,000 per cm, and no gap is given where it ends well below the cells' lowest transitions. The index is at 633 nm, from ε∞ in a finite field, with that spectrum's dispersion.", "check_against_measurements": {"summary": "Against measurements on dense films and bulk glasses of oxides and oxynitrides, this method's mean error, and its root-mean-square error in a change, were: density 1% low and 5% (45 cases); Young's modulus 18% low and 21% (29 cases); index 1% high and 3% (34 cases); dielectric constant κ 3% low and 37% (76 cases); Tauc gap 13% low and 23% (31 cases, and 1 with no value). Over amorphous materials of all sorts, they were 1% high and 2% for 50 bond lengths, and 1% high and 13% for 53 coordination numbers. No formation energy or thermal conductivity was compared.", "properties": {"density": {"bar": "met", "least_change_taken_as_resolved": "12%"}, "Young's modulus": {"bar": "missed, with an error in a change of 21% (23% among films), against a bar of 11% and 64% for predicting no change", "least_change_taken_as_resolved": "26%"}, "refractive index": {"bar": "missed, with an error in a change of 4.1% among films, against a bar of 3.5% and 19% for predicting no change", "least_change_taken_as_resolved": "7%"}, "dielectric constant κ": {"bar": "missed, with an error in a change of 37% (45% among films), against a bar of 15% and 90% for predicting no change", "least_change_taken_as_resolved": "57%"}, "Tauc gap": {"bar": "missed, with an error in a change of 23%, against a bar of 9% and 39% for predicting no change", "least_change_taken_as_resolved": "26%"}, "mean bond length": {"bar": "missed, with an error in a change of 2.7% among films, against a bar of 2% and 22% for predicting no change", "least_change_taken_as_resolved": "4%"}, "mean coordination number": {"bar": "missed, with an error in a change of 13% (15% among films), against a bar of 10% and 69% for predicting no change", "least_change_taken_as_resolved": "17%"}}}, "atoms_in_the_cell": {"Al": 28, "O": 65, "P": 6, "Si": 4}, "density_g_per_cm3": 2.991, "youngs_modulus_gpa": 122.709, "mean_coordination": 4.395, "mean_bond_length_angstrom": 1.743, "formation_energy_ev_per_atom": -3.034, "static_dielectric_constant": 7.145, "refractive_index": 1.625, "tauc_gap_ev": 6.139, "bulk_modulus_gpa": 78.369, "shear_modulus_gpa": 49.518, "electronic_dielectric_constant": 2.606, "hse06_gap_between_levels_at_gamma_ev": 5.04, "failures": [], "structure_from_the_learned_potential": {"cubic_cell_side_angstrom": 10.508, "positions_angstrom": {"Al": [[1.992, 2.665, 8.165], [4.05, 1.086, 9.757], [7.663, 4.593, 7.759], [5.797, 10.499, 8.061], [7.802, 8.464, 4.108], [5.004, 8.819, 5.509], [1.026, 1.687, 5.077], [9.631, 2.09, 7.056], [5.213, 2.571, 1.853], [5.782, 9.799, 0.962], [1.52, 5.772, 1.922], [3.37, 10.268, 4.004], [7.009, 7.477, 8.091], [9.284, 6.8, 6.154], [7.911, 9.848, 6.488], [0.197, 8.058, 1.99], [0.648, 3.28, 0.664], [2.872, 8.78, 0.928], [8.896, 5.778, 3.194], [4.509, 5.884, 6.956], [5.853, 1.385, 5.269], [4.573, 6.811, 9.978], [10.165, 9.506, 7.853], [7.553, 1.694, 1.647], [3.895, 6.757, 4.059], [2.783, 10.44, 7.046], [2.106, 7.944, 8.561], [3.399, 3.839, 10.076]], "O": [[9.455, 5.216, 8.66], [5.141, 6.327, 2.886], [0.767, 1.598, 1.308], [4.244, 2.514, 0.334], [5.176, 10.227, 9.791], [1.806, 3.032, 9.878], [6.775, 8.655, 5.534], [9.514, 9.471, 9.463], [7.96, 1.505, 10.427], [4.845, 6.911, 5.576], [9.402, 3.396, 0.538], [9.291, 8.441, 6.754], [8.873, 0.926, 2.551], [3.708, 5.432, 10.501], [7.007, 9.208, 7.986], [0.449, 6.168, 6.09], [9.346, 0.353, 7.12], [3.095, 4.95, 6.074], [9.537, 7.864, 0.753], [10.475, 6.315, 2.613], [2.705, 0.786, 2.715], [3.265, 8.082, 9.845], [8.854, 4.3, 4.021], [1.751, 3.067, 4.337], [3.598, 3.594, 8.27], [6.789, 3.231, 1.785], [9.7, 2.113, 5.174], [4.377, 9.634, 7.054], [5.782, 4.409, 7.325], [4.111, 3.255, 3.019], [7.512, 9.393, 0.5], [7.076, 2.346, 4.486], [2.711, 0.241, 0.274], [0.93, 2.221, 6.872], [1.74, 3.999, 1.906], [0.36, 0.318, 3.996], [7.79, 6.229, 7.051], [7.537, 6.056, 2.101], [6.692, 8.284, 2.747], [1.215, 9.625, 1.618], [4.633, 2.38, 6.048], [1.899, 7.422, 1.564], [5.967, 0.849, 1.807], [6.709, 0.669, 6.618], [5.817, 7.208, 0.657], [2.806, 6.849, 7.424], [7.52, 3.688, 9.275], [2.677, 5.55, 3.448], [1.32, 4.839, 8.132], [8.379, 3.448, 6.599], [5.364, 1.776, 8.498], [9.538, 8.999, 3.025], [9.645, 2.428, 8.804], [8.652, 6.967, 4.5], [5.021, 0.001, 4.54], [8.405, 10.163, 4.635], [7.989, 7.403, 9.524], [0.617, 7.095, 8.965], [5.36, 6.772, 8.375], [0.674, 5.224, 0.075], [2.878, 1.11, 8.341], [2.39, 0.428, 5.412], [4.317, 9.158, 1.735], [1.461, 9.379, 7.766], [3.491, 8.502, 4.333]], "P": [[8.594, 2.772, 9.877], [8.592, 8.57, 10.306], [9.48, 10.477, 3.548], [1.808, 0.552, 1.502], [0.291, 5.601, 9.142], [6.292, 6.92, 2.095]], "Si": [[2.676, 3.848, 3.335], [8.416, 3.09, 4.929], [1.827, 5.677, 6.74], [4.933, 2.986, 7.481]]}}, "structure_relaxed_by_dft": {"cubic_cell_side_angstrom": 10.514, "positions_angstrom": {"Al": [[1.989, 2.693, 8.174], [4.051, 1.096, 9.761], [7.688, 4.602, 7.777], [5.796, 10.504, 8.06], [7.814, 8.467, 4.104], [5.007, 8.831, 5.511], [1.02, 1.698, 5.087], [9.637, 2.092, 7.063], [5.227, 2.571, 1.848], [5.786, 9.804, 0.939], [1.52, 5.782, 1.914], [3.347, 10.29, 4.051], [7.002, 7.477, 8.094], [9.286, 6.806, 6.154], [7.914, 9.855, 6.484], [0.197, 8.065, 1.989], [0.656, 3.277, 0.67], [2.877, 8.781, 0.923], [8.908, 5.776, 3.199], [4.512, 5.886, 6.956], [5.852, 1.393, 5.275], [4.569, 6.824, 9.992], [10.168, 9.515, 7.852], [7.555, 1.674, 1.643], [3.898, 6.776, 4.056], [2.775, 10.451, 7.073], [2.1, 7.947, 8.563], [3.396, 3.852, 10.099]], "O": [[9.46, 5.216, 8.655], [5.148, 6.343, 2.894], [0.79, 1.603, 1.325], [4.251, 2.522, 0.334], [5.176, 10.238, 9.786], [1.812, 3.032, 9.892], [6.779, 8.67, 5.521], [9.51, 9.476, 9.457], [7.973, 1.5, 10.431], [4.837, 6.929, 5.582], [9.417, 3.385, 0.54], [9.301, 8.45, 6.748], [8.872, 0.908, 2.544], [3.675, 5.456, 10.511], [7.004, 9.208, 7.979], [0.436, 6.157, 6.094], [9.349, 0.356, 7.124], [3.098, 4.942, 6.087], [9.538, 7.888, 0.754], [10.48, 6.318, 2.606], [2.713, 0.757, 2.725], [3.26, 8.089, 9.842], [8.875, 4.301, 4.032], [1.755, 3.061, 4.327], [3.606, 3.604, 8.293], [6.81, 3.219, 1.793], [9.704, 2.11, 5.179], [4.369, 9.645, 7.061], [5.796, 4.421, 7.343], [4.117, 3.251, 3.01], [7.506, 9.386, 0.484], [7.08, 2.346, 4.491], [2.727, 0.243, 0.285], [0.927, 2.247, 6.877], [1.746, 4.011, 1.905], [0.356, 0.337, 3.991], [7.796, 6.237, 7.058], [7.542, 6.041, 2.118], [6.716, 8.279, 2.733], [1.211, 9.635, 1.61], [4.642, 2.396, 6.054], [1.892, 7.431, 1.554], [5.964, 0.843, 1.792], [6.709, 0.669, 6.62], [5.842, 7.154, 0.65], [2.797, 6.855, 7.423], [7.538, 3.685, 9.287], [2.686, 5.559, 3.447], [1.318, 4.833, 8.14], [8.385, 3.447, 6.608], [5.366, 1.776, 8.5], [9.556, 9.001, 3.04], [9.652, 2.425, 8.811], [8.658, 6.968, 4.503], [5.006, 0.013, 4.558], [8.415, 10.17, 4.638], [8.0, 7.407, 9.516], [0.615, 7.091, 8.967], [5.355, 6.774, 8.385], [0.663, 5.22, 0.07], [2.87, 1.126, 8.352], [2.368, 0.437, 5.442], [4.351, 9.113, 1.698], [1.455, 9.39, 7.779], [3.482, 8.52, 4.33]], "P": [[8.609, 2.768, 9.887], [8.595, 8.573, 10.304], [9.486, 10.482, 3.55], [1.818, 0.545, 1.51], [0.286, 5.599, 9.145], [6.304, 6.915, 2.095]], "Si": [[2.683, 3.854, 3.334], [8.42, 3.092, 4.936], [1.823, 5.675, 6.741], [4.942, 2.999, 7.493]]}}, "run_times": ["melt and quench on the learned potential PET-MAD-S 1.6 (with VASP's single points, to correct its pressure), 6 runs (100 to 103 atoms): 5,012 to 8,479 s each on 4 vCPUs (AMD EPYC).", "r²SCAN+rVV10 relaxation in VASP, 6 runs (100 to 103 atoms): 224 to 359 s each on 16 vCPUs (AMD EPYC, Intel Xeon).", "r²SCAN response to a field in VASP, 4 runs (100 to 103 atoms): 802 to 1,110 s each on 16 vCPUs (AMD EPYC).", "r²SCAN+rVV10 force constants in VASP, 4 runs (100 to 103 atoms): 434 to 740 s each on 16 vCPUs (AMD EPYC, Intel Xeon).", "r²SCAN+rVV10 elastic constants in VASP, 6 runs (100 to 103 atoms): 522 to 833 s each on 16 vCPUs (AMD EPYC, Intel Xeon).", "HSE06 levels in VASP, 4 runs (100 to 103 atoms): 85 to 148 s each on 16 vCPUs (AMD EPYC, Intel Xeon).", "r²SCAN optical spectrum in VASP, 4 runs (100 to 103 atoms): 532 to 639 s each on 16 vCPUs (AMD EPYC, Intel Xeon)."]}